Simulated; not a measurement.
{"formula": "Ga4GeSb2Te", "space_group": "I-42m", "property": "surface energy and band edges", "of": {"face": "(1 1 0)", "termination": "half a plane of Sb, with Ga at 0.19 Å beneath it as cut"}, "method": {"name": "r²SCAN+rVV10 on a slab, with HSE06 for the band edges that are marked so", "program": "dft", "known_error": "In our tests on ten faces, ionisation energies were on average 0.4 eV off in HSE06 and 0.8 in r²SCAN, and up to 1.1 and 1.7 too low (MgO), and seven faces' affinities 0.3 and 0.4 eV off on average, and up to 0.9 and 1.2; the surface energy is untested."}, "notes": ["The cut leaves half of one plane on each side, and a face that ends in a whole plane can have very different values.", "The cut breaks 7.8 Ga–Sb (2.63 Å) and 3.9 Ga–Te (2.75 Å) bonds per nm², for the two new faces together.", "The slab is bare and stoichiometric. A learned potential (PET-OMat) chose its cut and starting positions, from which r²SCAN+rVV10 relaxed it, with its middle held. A reconstruction may have been missed.", "The remaining notes are on the crystal's structure and ground state.", "The ground state's two gaps alone don't show whether spin–orbit coupling has inverted the bands.", "Without spin–orbit coupling, a narrow gap in r²SCAN+rVV10 of a compound of Sb, Te, Hg or Tl can be too wide as well as too narrow.", "With spin–orbit coupling a gap in r²SCAN+rVV10 is usually too narrow, unless the bands are inverted, so it needn't be nearer the real one than the gap without."], "caution": "Some of these results are doubtful; see the notes after them.", "values": {"surface_energy_J_per_m2": 0.99, "ionisation_energy_eV": 5.05, "electron_affinity_eV": 4.49, "ionisation_energy_hse06_eV": 5.23, "electron_affinity_hse06_eV": 4.32, "gap_at_face_eV": 0.56, "tensile_surface_stress_averaged_over_directions_N_per_m": 0.4, "outer_atoms_move_out_from_slab_middle_A": {"Sb": 0.47}}, "structure": {"cell": {"a": 6.022, "c": 12.047}, "sites": [["Ga", "8i", 0.228, 0.228, 0.1223], ["Ge", "2a", 0, 0, 0], ["Sb", "4d", 0, 0.5, 0.25], ["Te", "2b", 0, 0, 0.5]], "relaxed_in": "r²SCAN+rVV10", "starting_structure": "a calculated one, made by putting other elements into a structure from the Materials Project or the Crystallography Open Database and relaxing it with the learned potential PET-OMat", "slab": {"atoms": 40, "thickness_A": 21.3, "surface_cell": {"a": 7.38, "b": 7.38, "gamma": 109.5}}}, "ground_state": {"method": "r²SCAN+rVV10", "program": "dft", "energy_above_hull_meV_per_atom": 5, "magnetic_order": "none"}, "notes_on_the_results": {"notes": ["The values leave out spin–orbit coupling, which takes the crystal's gap from 0.56 to 0.37 eV, and can move both band edges. If it inverts the bands, the real face may have states that cross the gap.", "Another cut of this face, which the learned potential puts about as low or lower, wasn't calculated to the end or failed a check."]}, "run_times": {"this_property": ["The learned potential PET-OMat, first guess at the structure, which DFT may not use (8 atoms): 10 s on 4 vCPUs (AMD EPYC).", "The learned potential PET-OMat, screening and relaxations of candidate slabs, 3 runs (at most 128 atoms): from 51 s (1 face) to 5.8 min (13 faces) on 16 vCPUs (AMD EPYC), summing to 8.1 min.", "r²SCAN+rVV10 single point, 23 runs: from 15 s (24 atoms, 9 k-points, cell with vacuum) to 4.7 min (64 atoms, 45 k-points, cell with vacuum) on 16 vCPUs (AMD EPYC), summing to 26 min.", "r²SCAN+rVV10 single point, 2 runs: 13 s (8 atoms, 128 k-points) and 71 s (16 atoms, 105 k-points) on 4 vCPUs.", "r²SCAN+rVV10 relaxation in a fixed cell, 8 runs (cell with vacuum): from 60 s (40 atoms, 9 k-points, 6 steps) to 2.3 min (64 atoms, 8 k-points, 7 steps) on 16 vCPUs (AMD EPYC), summing to 12 min.", "r²SCAN+rVV10 single point with band energies, 4 runs (cell with vacuum): from 98 s (40 atoms, 16 k-points, bands at 20 k-points) to 3.2 min (64 atoms, 15 k-points, bands at 17 k-points) on 16 vCPUs (AMD EPYC), summing to 10 min.", "r²SCAN+rVV10 single point with band energies, 2 runs (8 atoms, bands at 1 k-point): 12 s (75 k-points) and 12 s (5×5×5 k-mesh) on 4 vCPUs (AMD EPYC).", "HSE06 single point with band energies (8 atoms, 75 k-points, bands at 2 k-points): 26 s on 16 vCPUs (AMD EPYC).", "HSE06 single point, 3 runs (48 atoms, 6 k-points, cell with vacuum): 26 to 47 min each on 32 vCPUs, summing to 1.9 h.", "HSE06 single point (24 atoms, 9 k-points, cell with vacuum): 10 min on 16 vCPUs (AMD EPYC).", "Together these used 80 vCPU-hours.", "These runs were for 6 cuts of its faces together."]}}